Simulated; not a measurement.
{"formula": "Bi2NiMnO6", "space_group": "P2_1/c", "property": "orbital make-up of the electronic states", "method": {"name": "r²SCAN+U (U = 2.4 eV on Ni and 1.7 eV on Mn), with Löwdin's projections of the states", "program": "our DFT code", "known_error": "In our tests on eleven compounds of Cr to Ni, VASP's U, which acts on other orbitals than our DFT code's, gave the d states 1 to 9 points more of the valence edge, in one made the lowest empty state another band's, and moved the d states' centre up by up to 0.4 eV and the anion's p down by up to 0.6 in the five where those were compared, while another choice of orbitals often changes a share by 10 to 60% of itself."}, "notes": ["Our DFT code projects the states on free atoms' orbitals, made orthogonal by Löwdin's method, and our own script averages over energy, so counts and shares are approximate.", "A shell's centre is the mean energy of the middle 80% of its filled states, over all its element's atoms, and its marks are the means around their 10% and 90% points. Its count includes its share of the bonds, so a formally empty shell has one too.", "What a shell has below the lowest energy that is counted, as in the 2s bands of N, O and F, is left out, so its count can be short.", "Energies are from the valence-band top, and states are counted down to −12 eV, or −17 for Bi 6s. A shell may have gaps between its marks, so its centre is a mean and needn't be a level. Weight in a distant band can pull a mark far out, and the centre too.", "The U lowers the filled states of the shell that it acts on and raises the empty ones, so these figures depend on its size.", "The shares of the highest filled and the lowest empty state are means over any states that are degenerate with them. Those within 0.3 eV can differ, since a flatter band nearby can outweigh that state.", "The rest of the states lies in shells that aren't named, such as most elements' outer s, or in no orbital, as between the atoms. Most metals' empty p shells aren't projected on, so their neighbours' counts and shares take in part of that weight.", "These states are calculated without spin–orbit coupling, which would split Bi 6p.", "The remaining notes are on the crystal's structure and ground state.", "In our tests on oxides, the gap in r²SCAN with a U missed measured ones by 0.5 eV on average, and was about as often too wide as too narrow.", "r²SCAN+U can choose the wrong magnetic order, or give one to a crystal that really has none."], "values": {"filled_shells": {"Bi 6s": {"electrons_per_atom": 1.8, "centre_eV": -8.64, "lower_mark_eV": -10.4, "upper_mark_eV": -1.0}, "Bi 6p": {"electrons_per_atom": 1.3, "centre_eV": -4.29, "lower_mark_eV": -6.2, "upper_mark_eV": -2.0}, "Ni 3d": {"electrons_per_atom": 8.2, "centre_eV": -3.43, "lower_mark_eV": -5.9, "upper_mark_eV": -1.5}, "Mn 3d": {"electrons_per_atom": 4.8, "centre_eV": -4.45, "lower_mark_eV": -6.4, "upper_mark_eV": -1.9}, "O 2p": {"electrons_per_atom": 5.0, "centre_eV": -3.28, "lower_mark_eV": -6.1, "upper_mark_eV": -1.0}}, "shares_within_0.3_eV_of_the_valence_band_top_percent": {"O 2p": 74, "Bi 6s": 14, "Mn 3d": 5, "Ni 3d": 4, "Bi 6p": 1, "the rest": 2}, "shares_within_0.3_eV_of_the_conduction_band_bottom_percent": {"Mn 3d": 48, "O 2p": 30, "Bi 6p": 6, "Ni 3d": 1, "Bi 6s": 1, "the rest": 15}, "shares_of_the_highest_filled_state_percent": {"O 2p": 78, "Bi 6s": 15, "Mn 3d": 3, "Ni 3d": 3, "the rest": 1}, "shares_of_the_lowest_empty_state_percent": {"Mn 3d": 49, "O 2p": 23, "Bi 6p": 9, "Ni 3d": 1, "Bi 6s": 1, "the rest": 18}, "other_spins_edge_below_the_valence_band_top_eV": 0.13, "other_spins_edge_above_the_conduction_band_bottom_eV": 1.16, "top_and_bottom_have_opposite_spins": false}, "structure": {"cell": {"a": 5.359, "b": 5.621, "c": 9.37, "beta": 124.76}, "sites": [["Bi", "4e", 0.2352, 0.0555, 0.7427], ["Ni", "2a", 0, 0, 0], ["Mn", "2d", 0.5, 0, 0.5], ["O", "4e", 0.1703, 0.1891, 0.4659], ["O", "4e", 0.2588, 0.7195, 0.4526], ["O", "4e", 0.3441, 0.0288, 0.2589]], "relaxed_in": "r²SCAN+U (U = 2.4 eV on Ni and 1.7 eV on Mn)", "starting_structure": "a calculated one from the Materials Project"}, "ground_state": {"method": "r²SCAN+U", "program": "our DFT code", "energy_above_hull_meV_per_atom": 19, "magnetic_order": "ferromagnetic"}, "run_times": {"this_property": ["Our DFT code, r²SCAN+U single point with density of states (20 atoms, 100 k-points, 880-point k-mesh for the density of states, spin-polarised): 2.2 min on 16 vCPUs (AMD EPYC)."]}}